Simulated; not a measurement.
{"kind": "the pinning of a ferroelectric domain wall by a point defect", "material": "AlN", "phase": "wurtzite (P6₃mc), whose non-polar parent has flat hexagonal layers. That phase is assumed, and needn't be the stable one, nor switch in practice", "condition": "a bulk crystal strained across its polar axis, by +2% in both directions, with c relaxed, as in a film", "wall": "180° wall on (21-30), an IDB* with a kink every 2½ cells, whose step moves those kinks", "defect": "B in place of Al, neutral", "site": "at (0.333, 0.667, 0) of the non-polar parent's cell", "method": "Plane-wave PAW DFT at 0 K, with no applied field and no zero-point energy, in our DFT code, whose builds are named with the runs below. The main method is r²SCAN+rVV10, on whose forces the structures were relaxed. The periodic cell has 216 sites and two walls, and is 28 Å long. Its vectors are held at the clean cell's, midway through a step. The defect repeats every 8.4 Å along the wall, one to 82 Å², and every energy is for that area. One wall was put at 8 places, 1.0 Å apart. At each, the defect began on its own site, wherever the switching had carried that, and its diffusion wasn't searched. Deep in a domain the defect lies 8.6 Å or more from either wall. Each time DFT relaxed it, the learned potential PET-MAD then relaxed 11 shaken copies, and DFT tried the lowest other forms that it found, and those from the wall's other places, if any. A wall's stated distance leaves out any slide or lean of under a fifth of a step. At its lowest place, the host's moves and any empty site count from a clean cell whose wall lies only about there, which can shift them by 0.1 Å or more. A climbing elastic band joins each place to the next. It began on the clean wall's path, and on another too where PET-MAD found a lower one from other orders of the moving rows. The values in r²SCAN, PBEsol, LDA and HSE06 are single points on the main method's structures, stretched to each one's own lattice, which tend to agree better than separate relaxations would. Our DFT code's energies are on a shifted 2×2×1 k-mesh, at a cutoff of 540 eV (510 in HSE06). Its search for lower electronic states was on for each of those points, which were closed shells, without spin.", "numerical_checks": "For 55 cases in AlN, GaN and ZnO, a cell of 1.5 or 2 times the area, with longer columns, changed 54 bindings by 0.012 eV on average (7% of their mean size, and 0.15 eV at most, though some under 0.04 eV rose by half or more), and one by 0.22 eV, or 46% (GaN's N vacancy with a charge of +3, which took another form in the wider cell). But the barrier through the defect, less the clean wall's, fell in 46 of the 47 that have one, on average by about 100% of its mean size, and in nine enough to change its sign. For three defects in PbTiO₃, at 2.25 times the area, those two changes were 27% and 87%. For six at HfO₂'s Pbca wall, at twice the area, they were 7% and 104%, and for a charged vacancy the second changed sign. At another of HfO₂'s (010) walls three bindings fell by 8 to 38%, most for a charged vacancy that had held the wall partway through a step. So barriers, and such bindings, hold only for the cell that is named. Other walls of fluorites, and the niobates, hadn't been compared so. In 16 cases VASP's bindings on the same structures differed by 4% on average. Three times as many shaken copies changed none of 15 defects in AlN, HfO₂ and PbTiO₃ by over 1 meV, but shakes can miss a lower form altogether. Only fluorites can have had such starts, and the method says if they did. ", "series": ["The 180° wall on (21-30), an IDB* with a kink every 2½ cells, whose step moves those kinks, in AlN, a bulk crystal strained across its polar axis, by +2% in both directions, with c relaxed, as in a film, with a defect at (0.333, 0.667, 0) of the non-polar parent's cell, in a supercell of 216 sites, changing the defect", "The 180° wall on (21-30), an IDB* with a kink every 2½ cells, whose step moves those kinks, in AlN, with B in place of Al, neutral, at (0.333, 0.667, 0) of the non-polar parent's cell, changing the biaxial strain"], "lab_check": "No measured barrier or binding energy was found, nor any directly measured wall energy, so those are unchecked. The main method met five of six marks on walls' structure and gap, which were set beforehand. At GaN's (10-10) wall one domain's Ga layers lie 7.5 pm along c from the other's N layers, against a measured 8 ± 1 (7% less), and the wall expands by 4.7 pm, against 0 ± 4, which is the miss (1.7% of the planes' spacing; Labat et al., doi:10.1021/acsnano.5b03857). That plane is lower than (11-20), as is seen. The gap there is unchanged within 0.4%, where luminescence suggests a fall of 0.55% (arXiv:1607.04036). That met its mark only barely, so small changes of a gap shouldn't be trusted. In GaN with 31% Sc, the steps between facing columns are 2% larger for the metals, and 15% smaller for N, than those imaged in a film that its authors modelled at that share (arXiv:2312.08645).", "frame": "The wall lies in the xy plane, with the domain A above it and B below, and a step moves it upwards, so that B grows. From the non-polar parent, A's cations are shifted against its anions towards +x, and B's towards −x, and at a 90° wall both towards +z as well. A row is a line of atoms along x.", "meanings": "The binding energy is how far the lowest of the wall's places lies below the defect deep in the domain that it prefers. It's about zero or negative for a defect that repels the wall. The highest climb is the largest rise from any place to a later one as the wall passes, where steps beyond those calculated are taken to have the clean barrier.", "binding_energy_eV": {"r²SCAN+rVV10": 0.145, "r²SCAN": 0.153, "PBEsol": 0.125, "LDA": 0.12, "HSE06": 0.149}, "energy_deep_in_B_less_that_deep_in_A_eV": {"r²SCAN+rVV10": 0.0, "r²SCAN": 0.0, "PBEsol": 0.0, "LDA": -0.001, "HSE06": 0.0}, "clean_wall's_barrier_eV": {"r²SCAN+rVV10": 0.835, "r²SCAN": 0.843, "PBEsol": 0.752, "LDA": 0.779, "HSE06": 0.824}, "barrier_of_the_step_through_the_defect_upwards_and_downwards_eV": {"r²SCAN+rVV10": [0.62, 0.624], "r²SCAN": [0.62, 0.624], "PBEsol": [0.625, 0.63], "LDA": [0.656, 0.661], "HSE06": [0.648, 0.652]}, "highest_climb_to_pass_the_defect_upwards_and_downwards_eV": {"r²SCAN+rVV10": [0.98, 0.98], "r²SCAN": [0.996, 0.995], "PBEsol": [0.877, 0.878], "LDA": [0.899, 0.9], "HSE06": [0.973, 0.974]}, "agreement": "The methods agree on the sign of the defect's binding energy to the wall, and span 22% of the largest value. The methods agree on the sign of the barrier of the step through the defect, as the mean of its two directions, less the clean wall's, and span 45% of the largest value. The methods agree on the sign of the highest climb to pass the defect, in the harder direction, less the clean wall's barrier, and span 21% of the largest value.", "as_the_wall_passes": {"states": ["defect deep in A", "wall 3.5 Å below the defect", "top of band 1", "wall 2.4 Å below the defect", "top of band 2", "wall 1.4 Å below the defect", "top of band 3", "wall 0.3 Å below the defect", "top of band 4", "wall 0.7 Å above the defect", "top of band 5", "wall 1.7 Å above the defect", "top of band 6", "wall 2.8 Å above the defect", "top of band 7", "wall 3.8 Å above the defect", "defect deep in B"], "energies_eV": {"r²SCAN+rVV10": [0.0, 0.006, 0.797, -0.041, 0.704, -0.104, 0.675, -0.14, 0.479, -0.145, 0.703, -0.091, 0.722, -0.043, 0.792, 0.007, 0.0], "r²SCAN": [0.0, 0.007, 0.805, -0.039, 0.704, -0.112, 0.673, -0.149, 0.472, -0.153, 0.71, -0.09, 0.73, -0.042, 0.8, 0.007, 0.0], "PBEsol": [0.0, 0.004, 0.709, -0.043, 0.64, -0.084, 0.612, -0.121, 0.504, -0.126, 0.615, -0.096, 0.636, -0.045, 0.705, 0.005, 0.0], "LDA": [0.0, 0.004, 0.735, -0.044, 0.67, -0.079, 0.643, -0.116, 0.54, -0.121, 0.64, -0.098, 0.66, -0.046, 0.731, 0.005, -0.001], "HSE06": [0.0, 0.006, 0.783, -0.042, 0.689, -0.107, 0.658, -0.145, 0.503, -0.15, 0.685, -0.096, 0.706, -0.044, 0.778, 0.006, 0.0]}}, "in_r²SCAN+rVV10": {"clean_wall_energy_mJ_per_m2": 263, "single_domain": {"lattice_Å": {"a": 3.166, "c": 4.914}, "tensile_stress_GPa": {"a": 9.0, "c": 0.0}, "change_of_polarisation_as_the_wall_passes_by_Berry_phases_µC_per_cm2": 251.0}, "deep_in_A": {"B in place of Al": {"distances_to_the_nearest_counter_ions_Å": [1.63, 1.7, 1.71, 1.72, 3.12], "Bader_charge": 2.16}, "furthest_move_of_a_host_atom": "N, by 0.22 Å"}, "deep_in_B": {"B in place of Al": {"distances_to_the_nearest_counter_ions_Å": [1.63, 1.7, 1.71, 1.72, 3.12], "Bader_charge": 2.16}, "furthest_move_of_a_host_atom": "N, by 0.22 Å"}, "at_the_lowest_of_the_wall's_places": {"B in place of Al": {"distances_to_the_nearest_counter_ions_Å": [1.62, 1.67, 1.69, 1.74, 3.15], "Bader_charge": 2.17}, "furthest_move_of_a_host_atom": "N, by 0.24 Å"}}, "from_the_last_filled_level_to_the_first_empty_one_on_the_k-mesh_deep_in_A_deep_in_B_and_at_the_lowest_place_eV": {"r²SCAN+rVV10": [5.2, 5.2, 5.18], "HSE06": [5.96, 5.96, 5.93], "with_the_walls_and_no_defect": {"r²SCAN+rVV10": 5.22, "HSE06": 5.98}}, "structure_in_r²SCAN+rVV10": {"about": "The atoms within 3.9 Å of the defect at the lowest of the wall's places, in Å from it.", "atoms": ["B 0.000 0.000 0.000", "N -1.624 0.010 -0.024", "N 0.566 1.533 0.325", "N 0.579 -0.580 -1.478", "N 0.249 -1.124 1.309", "Al -1.654 -1.226 1.425", "Al -2.278 1.745 0.353", "Al -2.314 -0.633 -1.685", "Al 2.512 1.671 0.345", "Al 2.502 -0.635 -1.615", "Al 0.092 0.562 -3.005", "Al 0.093 2.897 -0.990", "Al 0.092 -2.421 -1.963", "N 3.153 -0.034 0.026", "Al 0.696 2.333 2.127", "Al 0.749 -2.967 1.088", "Al 0.766 -0.602 3.100", "N -1.792 2.957 -1.009", "N -1.803 0.565 -3.069", "N -1.797 -2.430 -2.029", "N 0.657 2.351 -2.720", "N 0.200 1.164 3.518", "Al 3.215 -1.261 1.461", "N 0.647 -3.686 -0.664", "N -2.211 2.377 2.155", "N -2.227 -3.001 1.107"]}, "run_times": ["r²SCAN+rVV10 relaxation of the unit cell in our DFT code, with starts or steps proposed by the learned potential PET-MAD, and its Berry phases, 2 runs (4 atoms): 26 to 32 s each on 8 vCPUs (AMD EPYC).", "r²SCAN+rVV10 relaxations and elastic bands of a clean wall in our DFT code, with starts or steps proposed by the learned potential PET-MAD (108 atoms): 899 s on 8 vCPUs (AMD EPYC).", "r²SCAN+rVV10 single points in our DFT code, with a search for lower electronic states (108 atoms): 88 s on 8 vCPUs (AMD EPYC).", "r²SCAN+rVV10 relaxations and elastic bands of the clean wall in the defect's cell, in our DFT code, with starts or steps proposed by the learned potential PET-MAD (216 atoms): 2,197 s on 16 vCPUs (AMD EPYC).", "r²SCAN+rVV10 relaxations of the defect with the wall at one place, in our DFT code, with starts or steps proposed by the learned potential PET-MAD, 10 runs (216 atoms): 106 to 944 s each on 16 vCPUs (AMD EPYC, Intel Xeon).", "r²SCAN+rVV10 relaxations in our DFT code, where the defect's forms at the wall's places differed, from each other's: 5 s on 16 vCPUs (AMD EPYC).", "r²SCAN+rVV10 elastic bands of one step of the wall, in our DFT code, with starts or steps proposed by the learned potential PET-MAD, 7 runs (216 atoms): 637 to 2,798 s each on 16 vCPUs (AMD EPYC, Intel Xeon).", "r²SCAN+rVV10 single points in our DFT code, with a search for lower electronic states, 2 runs (216 atoms): 529 to 1,289 s each on 16 vCPUs (Intel Xeon, Intel Xeon Platinum 8488C).", "r²SCAN relaxation of the unit cell in our DFT code, with starts or steps proposed by the learned potential PET-MAD, and its Berry phases, 2 runs (4 atoms): 22 to 35 s each on 8 vCPUs (AMD EPYC).", "r²SCAN single points in our DFT code, with a search for lower electronic states, 2 runs (216 atoms): 572 to 759 s each on 16 vCPUs (AMD EPYC, Intel Xeon 6975P-C).", "PBEsol relaxation of the unit cell in our DFT code, with starts or steps proposed by the learned potential PET-MAD, and its Berry phases, 2 runs (4 atoms): 20 to 24 s each on 8 vCPUs (AMD EPYC).", "PBEsol single points in our DFT code, with a search for lower electronic states, 2 runs (216 atoms): 374 to 730 s each on 16 vCPUs (Intel Xeon).", "LDA relaxation of the unit cell in our DFT code, with starts or steps proposed by the learned potential PET-MAD, and its Berry phases, 2 runs (4 atoms): 17 to 24 s each on 8 vCPUs (AMD EPYC).", "LDA single points in our DFT code, with a search for lower electronic states, 2 runs (216 atoms): 282 to 431 s each on 16 vCPUs (Intel Xeon, Intel Xeon 6975P-C).", "HSE06 relaxation of the unit cell in our DFT code, with starts or steps proposed by the learned potential PET-MAD, 2 runs (4 atoms): 19 to 27 s each on 8 vCPUs (AMD EPYC).", "HSE06 single points in our DFT code, with a search for lower electronic states (216 atoms): 6,564 s on 16 vCPUs (Intel Xeon).", "HSE06 single points in our DFT code, with a search for lower electronic states (216 atoms): 181 s on one H100."]}